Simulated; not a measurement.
{"formula": "RhRuF6", "space_group": "P312", "property": "Bader charges", "method": {"name": "r²SCAN, with Bader's analysis of the density", "program": "our DFT code", "known_error": "In our tests on over 100 crystals, our DFT code's and VASP's mean charges of an element differed by 0.01 e in the median, and by about 0.3 e at most, in perchlorates, where our DFT code's match a calculation with all the electrons."}, "notes": ["A Bader charge is not an oxidation state: in a salt it's usually smaller, and in an alloy it also counts how the atoms share the space.", "Our own script averages the atoms' charges, and gives any maximum of the density on a bond between two like atoms of a non-metal or metalloid to those atoms.", "The remaining notes are on the crystal's structure and ground state.", "r²SCAN can choose the wrong magnetic order, or give one to a crystal that really has none."], "caution": "The crystal's structure or ground state is in some doubt; see the notes after the results.", "structure": {"cell": {"a": 4.84, "c": 4.57}, "sites": [["Rh", "1a", 0, 0, 0], ["Ru", "1d", "1/3", "2/3", 0.5], ["F", "6l", 0.3438, 0.0057, 0.2476]], "relaxed_in": "r²SCAN", "starting_structure": "a calculated one from the Alexandria database"}, "values": {"mean_charges_e": {"Rh": 1.66, "Ru": 1.9, "F": -0.59}, "mean_basin_volumes_Å3": {"Rh": 12.0, "Ru": 11.7, "F": 11.5}}, "ground_state": {"method": "r²SCAN", "program": "our DFT code", "energy_above_hull_meV_per_atom": 18, "magnetic_order": "antiferromagnetic", "kind_of_order_is_decided_in_this_method": false}, "notes_on_the_results": {"notes": ["The remaining notes are on the crystal's structure and ground state.", "The crystal lies 18 meV per atom above another structure of this formula, one from OQMD in space group R-3.", "The magnetic order is undecided, since the lowest states are too close to rank with confidence.", "The gap depends on the order: in r²SCAN and on the same k-points, another state, with a net moment of 1.0 μB per formula unit, has a gap that is 0.13 eV narrower.", "Without a U, the gap in r²SCAN of a compound with moments on an open d shell can be several times too narrow.", "The ground state leaves out spin–orbit coupling, which is strong on Ru, and can change or remove the moments, and with them the order and any gap."]}, "run_times": {"this_property": ["Our DFT code, r²SCAN single point with Bader charges (16 atoms, 256 k-points, spin-polarised): 37 s on 16 vCPUs (AMD EPYC)."]}}